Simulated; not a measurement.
{"material": "P-31m Ta₂N(0001) on P6/mmm FeSn(0001)", "family": "joints between two conductors", "design": {"substrate": "FeSn", "film": "Ta2N", "fit": 1}, "method": "One abrupt interface between two stoichiometric slabs in vacuum, at 0 K, with the film strained to the substrate. Indices are on the axes of each space group's standard setting. Each crystal was relaxed beforehand in r²SCAN+rVV10 in VASP. The learned potential PET-MAD ranked its faces and endings, and with D3 chose the arrangement, and but for magnetic metals and some other magnets set the film's thinning and inner displacements and each slab's far face, which DFT holds as they are. r²SCAN+rVV10 in our DFT code (PAW, 480 eV, dipole correction) relaxed up to 6 Å on each side of the interface, and the same atoms of each slab alone, for up to three pairs of endings. The values are those of the pair with the highest work of separation less the cost of its two cuts, which is the potential's less what the bare slabs gain in DFT.", "check_against_measurements": {"summary": "The works were compared with published values for 30 pairs. The 6 pairs of solid elements, whose values rest on estimated surface energies, were 0.27 J/m² off (root mean square), but the 24 of a metal on a carbide, nitride or boride, mostly measured as liquid drops and then raised by 28% (the median by which the solid metals' calculated surface energies exceed their liquids' measured surface tensions), were 1.3 J/m² too high on average, and their differences hardly beat predicting none (1.15 against 1.26 J/m²). The work functions of 41 faces, nearly all of elements, were 0.31 eV off, and 0.11 eV too low on average. Works between other compounds, and the distance, are unchecked. About a fifth of the library was added after this comparison: most of its magnets, ordered alloys and semimetals, every crystal of over 24 atoms, and those with Pr, Nd or a noble gas.", "properties": {"work of separation": {"bar": "missed, with an error in a change of 1.18 J/m², against a bar of 0.45 and 1.44 for predicting no change", "least_change_taken_as_resolved": "1.45 J/m²"}, "contact potential": {"bar": "missed, with an error in a change of 0.41 eV, against a bar of 0.30 and 0.82 for predicting no change", "least_change_taken_as_resolved": "0.45 eV"}}}, "warnings": ["r²SCAN often makes a magnetic metal's moments too large, as it may FeSn's.", "Nothing tests how far the two crystals would react in time, or whether this interface could be grown. Other faces, endings or oxygen contents can give very different values."], "substrate": {"formula": "FeSn", "space_group": "P6/mmm", "lattice_lengths_A": [5.29, 5.29, 4.48], "face": "(0001)", "cells_in_the_ending": 1, "outer_planes_before_relaxing": "Fe₃Sn, Sn₂ at 2.2 Å", "on_the_relaxed_bare_face": "each element's outermost atom lies at a depth of 0.0 Å for Sn and 0.4 Å for Fe", "bare_work_function_eV": 4.78}, "film": {"formula": "Ta2N", "space_group": "P-31m", "lattice_lengths_A": [5.279, 5.279, 4.923], "face": "(0001)", "cells_in_the_ending": 1, "outer_planes_before_relaxing": "Ta₃, N at 1.2 Å, Ta₃ at 2.4 Å", "on_the_relaxed_bare_face": "each element's outermost atom lies at a depth of 0.0 Å for Ta and 1.1 Å for N", "note": "The lattice lengths are the unstrained crystal's, and the bare levels the strained film's.", "bare_work_function_eV": 4.91}, "fit": "1 cell of Ta₂N(0001) on 1 of FeSn(0001), with [2-1-10] along [11-20], in 24.2 Å² and 45 atoms; the film is strained by +0.2% and +0.2% in the plane and −0.1% along its normal", "values": {"work_of_separation_J_per_m2": 4.83, "shortest_distance_across_A": 2.49, "contact_potential_eV": 0.13}, "standard_errors": {}, "definitions": {"work_of_separation_J_per_m2": "The energy to part the interface into two relaxed slabs, with the film still strained.", "shortest_distance_across_A": "The shortest distance between an atom of the substrate and one of the film.", "contact_potential_eV": "The film's work function less the substrate's, on the bare faces that join."}, "search": ["the learned potential PET-MAD, with D3's dispersion, relaxed 80 placings of 9 pairs of endings, and has a work of separation of 5.86 J/m² for this one", "FeSn ends, before relaxing and in one cell of its face, in Fe₃Sn, Sn₂ at 2.2 Å", "Ta₂N ends, before relaxing and in one cell of its face, in Ta₃, N at 1.2 Å, Ta₃ at 2.4 Å", "the potential has no spin, and was given Cr in place of Fe", "in the search, magnetic FeSn kept its bulk's structure throughout"], "other_endings": ["in the same DFT with Ta₂N ending in N, Ta₃ at 1.2 Å, N at 2.5 Å (the cut goes through a plane of N₂, and leaves it partly filled, with N), which ranks 0.82 J/m² behind: contact potential +0.06 eV and work of separation 3.80 J/m², with a bare work function of 4.84 eV for Ta₂N and N–Fe nearest across (its joined cell's furthest atom, of N, moved 0.13 Å)", "in the same DFT with Ta₂N ending in N₂, Ta₃ at 1.2 Å, N at 2.5 Å, which ranks 2.14 J/m² behind: contact potential +0.09 eV and work of separation 2.70 J/m², with a bare work function of 4.87 eV for Ta₂N and N–Fe nearest across (its joined cell's furthest atom, of N, moved 0.12 Å)"], "bonding": "shortest distance across 2.49 Å (Ta–Fe, the film's atom first); contacts within 1.17 times their covalent radii and 0.7 Å of both atoms' shortest: Ta–Fe 12.4 per nm² at 2.49–2.50 Å, Ta–Sn 12.4 per nm² at 2.99–3.00 Å", "magnetism": ["bulk FeSn is ferromagnetic, with 2.5 µB on Fe and 2.4 µB for each formula unit, which came lowest from 10 collinear starts in VASP's r²SCAN before it was relaxed, by 7 meV for each magnetic atom; longer and non-collinear orders weren't tried, and the real crystal's may differ", "in our DFT code's spheres, which differ from VASP's, its magnetic atoms nearest the interface have 2.4 µB on Fe, against 2.8 to 2.9 µB on Fe at the bare face; inside the slab they have 2.6 µB on Fe", "with spins started as in the bulk, the joined cell has 20.6 µB, and its parts 21.7"], "moments_of_the_structures_atoms_bohr_magnetons": [-0.05, -0.05, 2.61, 2.61, 2.61, -0.09, -0.05, -0.05, 2.61, 2.61, 2.61, -0.09, -0.06, -0.06, 2.44, 2.44, 2.45, -0.05, 0.0, 0.0, 0.0, 0.0, 0.0, -0.0, -0.0, 0.0, 0.0, -0.0, 0.0, -0.0, -0.0, -0.0, 0.0, -0.0, -0.0, -0.0, -0.0, 0.0, -0.01, -0.01, -0.01, -0.0, -0.07, -0.07, -0.07], "structure": {"cell_A": [[5.29, 0.0, 0.0], [-2.645, 4.581, 0.0], [0.0, 0.0, 40.32]], "symbols": "Sn Sn Fe Fe Fe Sn Sn Sn Fe Fe Fe Sn Sn Sn Fe Fe Fe Sn N N Ta Ta Ta N Ta Ta Ta N N Ta Ta Ta N Ta Ta Ta N N Ta Ta Ta N Ta Ta Ta", "substrate_atoms": 18, "positions_from_the_learned_potential_A": [[-0.0, 3.05, 6.81], [2.64, 1.53, 6.81], [-1.32, 2.29, 9.05], [2.64, -0.0, 9.05], [1.32, 2.29, 9.05], [0.0, 0.0, 9.05], [-0.0, 3.05, 11.29], [2.64, 1.53, 11.29], [-1.32, 2.29, 13.53], [2.64, -0.0, 13.53], [1.32, 2.29, 13.53], [0.0, 0.0, 13.53], [-0.0, 3.05, 15.77], [2.64, 1.53, 15.77], [-1.32, 2.29, 18.01], [2.64, -0.0, 18.01], [1.32, 2.29, 18.01], [0.0, 0.0, 18.01], [-0.01, 3.06, 33.5], [5.28, 0.0, 33.51], [-0.91, 4.56, 32.56], [-0.86, 1.53, 32.56], [1.73, 3.1, 32.57], [2.64, 1.54, 31.34], [3.52, 3.06, 30.15], [0.87, 1.53, 30.15], [3.52, 0.0, 30.15], [-0.01, 3.06, 28.92], [5.28, 0.01, 28.92], [1.75, 0.0, 27.67], [4.4, 1.53, 27.67], [1.75, 3.07, 27.67], [2.63, 1.53, 26.46], [3.51, 3.06, 25.24], [0.87, 1.54, 25.24], [3.51, 0.01, 25.25], [-0.01, 3.06, 24.0], [5.28, 0.01, 24.01], [1.76, 0.02, 22.77], [4.38, 1.53, 22.77], [1.76, 3.05, 22.77], [2.64, 1.54, 21.56], [-1.77, 3.08, 20.32], [0.86, 1.52, 20.31], [3.54, 0.01, 20.32]], "relaxed_positions_A": [[0.0, 3.05, 6.81], [2.64, 1.53, 6.81], [-1.32, 2.29, 9.05], [2.64, 0.0, 9.05], [1.32, 2.29, 9.05], [0.0, 0.0, 9.05], [0.0, 3.05, 11.29], [2.64, 1.53, 11.29], [-1.32, 2.29, 13.53], [2.64, 0.0, 13.53], [1.32, 2.29, 13.53], [0.0, 0.0, 13.53], [0.0, 3.05, 15.77], [2.65, 1.53, 15.79], [-1.28, 2.25, 18.05], [2.58, -0.02, 18.05], [1.35, 2.35, 18.06], [-0.0, 0.0, 17.88], [-0.01, 3.06, 33.5], [5.29, 0.0, 33.5], [-0.91, 4.56, 32.56], [-0.85, 1.53, 32.56], [1.73, 3.1, 32.56], [2.64, 1.54, 31.33], [3.52, 3.06, 30.15], [0.87, 1.53, 30.15], [3.52, 0.0, 30.15], [-0.01, 3.06, 28.91], [5.28, 0.01, 28.91], [1.75, 0.0, 27.66], [4.4, 1.53, 27.66], [1.75, 3.07, 27.66], [2.63, 1.54, 26.45], [3.52, 3.06, 25.25], [0.87, 1.54, 25.25], [3.52, 0.01, 25.25], [-0.01, 3.06, 24.0], [5.28, 0.01, 24.0], [1.76, 0.01, 22.77], [4.4, 1.54, 22.76], [1.76, 3.06, 22.76], [2.63, 1.53, 21.54], [-1.78, 3.11, 20.33], [0.83, 1.5, 20.34], [3.57, -0.02, 20.34]], "largest_force_eV_per_A": 0.068}, "notes_on_the_results": {"warnings": ["Real FeSn is an antiferromagnet, whose ferromagnetic layers alternate in direction."]}, "run_times": ["structure search with the learned potential PET-MAD and D3 (45 atoms): 135 s on 16 vCPUs (AMD EPYC).", "r²SCAN+rVV10 relaxation of a slab in our DFT code, 7 runs (18 to 45 atoms): 58 to 1,040 s each on 16 vCPUs (AMD EPYC, Intel Xeon).", "r²SCAN+rVV10 single point of a slab in our DFT code, 7 runs (18 to 45 atoms): 66 to 861 s each on 16 vCPUs (AMD EPYC, Intel Xeon)."]}